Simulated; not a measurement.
{"formula": "YWFe6Co5", "space_group": "Imm2", "property": "orbital make-up of the electronic states", "method": {"name": "r²SCAN, with Löwdin's projections of the states", "program": "our DFT code", "known_error": "In our tests on 61 crystals, our DFT code and VASP agreed within 0.05 eV on a centre and 1 point on a share nine times in ten, but another choice of orbitals often changes a share by 10 to 60% of itself, and typically moves a centre by 0.1 eV, or by 0.3 for an early metal's d and 0.7 for a metal's p."}, "notes": ["Our DFT code projects the states on free atoms' orbitals, made orthogonal by Löwdin's method, and our own script averages over energy, so counts and shares are approximate.", "A shell's centre is the mean energy of the middle 80% of its filled states, over all its element's atoms, and its marks are the means around their 10% and 90% points. Its count includes its share of the bonds, so a formally empty shell has one too.", "Energies are from the Fermi level, and states are counted down to −12 eV, or −17 for Y 4d and W 5d. A shell may have gaps between its marks, so its centre is a mean and needn't be a level. Weight in a distant band can pull a mark far out, and the centre too.", "Densities of states are of both spins, and are converged to about 5%, except beside narrow peaks and in dips. Those at the Fermi level are averaged over about 0.1 eV, so beside a steep edge they take in its tail.", "The rest of the states lies in shells that aren't named, such as most elements' outer s, or in no orbital, as between the atoms. Most metals' empty p shells aren't projected on, so their neighbours' counts and shares take in part of that weight.", "The d shell of Y is wide enough to take in part of the neighbours' states, so its weight in the filled states and at the Fermi level can be too high.", "These states are calculated without spin–orbit coupling, which would split W 5d.", "The remaining notes are on the crystal's structure and ground state.", "r²SCAN puts the magnetic metals Cr, Fe and Co too low in energy beside many of their compounds, so one that has been made can seem unstable, most of all where that element is among its competing phases.", "r²SCAN can give a metal moments that are too large, or that the real one lacks, and can choose the wrong order."], "values": {"filled_shells": {"Y 4d": {"electrons_per_atom": 2.3, "centre_eV": -2.51, "lower_mark_eV": -5.1, "upper_mark_eV": -0.6}, "W 5d": {"electrons_per_atom": 5.2, "centre_eV": -2.97, "lower_mark_eV": -5.1, "upper_mark_eV": -0.5}, "Fe 3d": {"electrons_per_atom": 6.7, "centre_eV": -2.76, "lower_mark_eV": -4.7, "upper_mark_eV": -1.0}, "Co 3d": {"electrons_per_atom": 7.7, "centre_eV": -2.68, "lower_mark_eV": -4.6, "upper_mark_eV": -1.0}}, "states_at_the_fermi_level_per_eV_per_atom": 0.64, "mean_states_per_eV_per_atom_in_ranges_from_the_fermi_level": {"−1.5 to 0 eV": 0.98, "−0.3 to 0 eV": 0.73, "0 to 0.3 eV": 0.59, "0 to 1.5 eV": 0.9}, "shares_at_the_fermi_level_percent": {"Co 3d": 46, "Fe 3d": 31, "W 5d": 11, "Y 4d": 3, "the rest": 10}, "states_at_the_fermi_level_per_eV_per_atom_of_its_element": {"Y 4d": 0.23, "W 5d": 0.91, "Fe 3d": 0.43, "Co 3d": 0.76}}, "structure": {"cell": {"a": 4.699, "b": 8.557, "c": 8.439}, "sites": [["Y", "2a", 0, 0, 0], ["W", "2a", 0, 0, 0.3742], ["Fe", "2b", 0, 0.5, 0.2743], ["Fe", "2b", 0, 0.5, 0.7265], ["Fe", "8e", 0.2496, 0.249, 0.7545], ["Co", "2a", 0, 0, 0.6572], ["Co", "4d", 0, 0.2698, 0.5068], ["Co", "4d", 0, 0.3642, 0.0042]], "relaxed_in": "r²SCAN", "starting_structure": "a calculated one from the Materials Project"}, "ground_state": {"method": "r²SCAN", "program": "our DFT code", "energy_above_hull_meV_per_atom": 195, "magnetic_order": "ferromagnetic"}, "notes_on_the_results": {"notes": ["Within 1.5 eV of the Fermi level the density of states, per eV and atom and averaged over about 0.1 eV, is highest (1.80) at the lower end of that range. Within 1.5 eV of the Fermi level it is lowest (0.57) at +0.10 eV."]}, "run_times": {"this_property": ["Our DFT code, r²SCAN single point with density of states (13 atoms, 9×9×9 k-mesh, 16×16×16 k-mesh for the density of states, spin-polarised): 8.4 min on 16 vCPUs (Intel Xeon)."]}}